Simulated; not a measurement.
{"formula": "V2Se9", "space_group": "C2/c", "property": "vacancy", "of": {"defect": "Se vacancy", "site": ["Se", "8f", 0.0599, 0.1512, 0.9609], "charge": 0}, "method": {"name": "r²SCAN+rVV10 supercell, relaxed in a fixed cell", "program": "dft", "known_error": "In 25 pure metals the vacancy's energy was 0.3 eV from the measured one on average and up to 1.1 eV off, and five vacancies other than O's in compounds with a gap were 0.2 to 1.1 eV too low; no alloy or metallic compound was checked, and of magnetic compounds only two oxides, whose O vacancies were 0.3 and 0.9 eV too high."}, "notes": ["Those differ slightly, which adds to the error of any difference between the runs, and can by itself fail a check.", "It is in an antiferromagnetic supercell of 88 atoms that repeats every 12.9 Å.", "In the compound the chemical potential of Se is at most its element's, and wherever it is lower, the vacancy costs less by as much.", "Only the neutral defect was calculated, though in a crystal with a gap a charged one may cost less.", "An element's sites are numbered in the order in which the structure lists them.", "The remaining notes are on the crystal's structure and ground state.", "Without a U, the gap in r²SCAN+rVV10 of a compound with moments on an open d shell can be several times too narrow.", "r²SCAN+rVV10 can choose the wrong magnetic order, or give one to a crystal that really has none."], "values": {"formation_energy_with_its_atom_put_in_its_element_eV": 0.6, "the_same_with_no_atom_moved_eV": 1.46, "element_as": "trigonal Se (space group P3_121)", "change_of_net_moment_muB": 0.0}, "structure": {"cell": {"a": 10.705, "b": 12.462, "c": 8.146, "beta": 94.73}, "sites": [["V", "8f", 0.1261, 0.2328, 0.4117], ["Se", "4e", 0, 0.0852, 0.25], ["Se", "8f", 0.0599, 0.1512, 0.9609], ["Se", "8f", 0.1011, 0.3109, 0.1093], ["Se", "8f", 0.1658, 0.341, 0.676], ["Se", "8f", 0.2396, 0.4139, 0.4441]], "relaxed_in": "r²SCAN+rVV10", "starting_structure": "a calculated one from the Materials Project"}, "ground_state": {"method": "r²SCAN+rVV10", "program": "dft", "energy_above_hull_meV_per_atom": 0, "magnetic_order": "antiferromagnetic"}, "notes_on_the_results": {"notes": ["Of the sites that DFT relaxed, the cheapest is Se2.", "Relaxing moves the nearest atoms: 2 Se by 0.36 to 1.02 Å inwards; 1 V by 0.16 Å outwards. The only distance that shortens by 0.4 Å or more, to under 3.6 Å, is Se–Se, from 3.26 to 2.32 Å.", "The crystal's gap in r²SCAN+rVV10 is 0.89 eV, and the vacancy leaves 1.0 empty states in it, about 0.6 eV above the valence band.", "A learned potential (PET-OMat) gave DFT its first guesses. It also pushed the atoms around this vacancy to look for other minima, and the lowest that it reached in that way led DFT to the form that counts. Such a search can miss a still lower one. Also relaxed: Se3, at the same energy (its largest move is Se's 1.31 Å and its shortest new contact is Se–V at 2.69 Å); Se1 from its first guess, 0.06 eV higher (its largest move is Se's 0.33 Å); Se4, 0.16 eV higher (its largest move is Se's 0.75 Å); Se5, 0.16 eV higher; Se2 from the undistorted crystal, 0.34 eV higher; Se1 from a pushed guess, 0.35 eV higher; Se2 from its first guess, 0.69 eV higher."]}, "run_times": {"this_property": ["The learned potential PET-OMat, relaxations of a supercell with a vacancy (87 atoms, 5 defect positions): 2.1 min on 16 vCPUs (AMD EPYC).", "r²SCAN+rVV10 relaxation in a fixed cell, 11 runs (6 k-points, spin-polarised): from 4.0 min (88 atoms, 7 steps) to 8.1 min (87 atoms, 11 steps) on 16 vCPUs (AMD EPYC), summing to 65 min.", "r²SCAN+rVV10 relaxation in a fixed cell, 2 runs (87 atoms, 6 k-points, spin-polarised): 2.8 h (12 steps) and 3.4 h (14 steps) on 16 vCPUs (AMD EPYC).", "r²SCAN+rVV10 single point, 10 runs (spin-polarised): from 27 s (44 atoms, 12 k-points) to 6.5 min (87 atoms, 3×3×3 k-mesh) on 16 vCPUs (AMD EPYC), summing to 29 min.", "Together these used 126 vCPU-hours.", "Its runs, timed or not, include those on the perfect crystal, but not any shared ones behind its element's energy."]}}